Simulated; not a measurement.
{"formula": "PtOF2", "space_group": "Pca2_1", "property": "point defect", "of": {"defect": "O vacancy"}, "method": {"name": "DD-RSH-CAM supercell at one k-point, with the atoms held where r²SCAN+rVV10 left them after a search in PBEsol, and corrected for its size", "program": "VASP 6.6.1, with our DFT code for the band gap and the permittivities, and pydefect 0.10.1 for the correction", "known_error": "Seven anion vacancies' levels were 0.2 eV from measured ones on average."}, "notes": ["Charges from +2 to −2 were calculated, in a supercell of 64 atoms whose images lie 9.8 Å apart. There, at one mean-value k-point, away from Γ, VASP relaxed 14 defect structures with PBEsol, and then, with r²SCAN+rVV10, the best at each charge that the defect held. A relaxation stops, often at its first step in the second functional, once it is predicted to gain under 4 meV more in the first or 8 meV in the second, and that gain is counted. One that runs out of steps may have up to 50 meV left. The size correction (after Kumagai and Oba) uses a static permittivity of 4.4 to 8.6 by axis.", "Each charge's spin was chosen at a k-point that splits degenerate levels, and in PBEsol unless another came close there, so a higher one may be the true one.", "The remaining notes are on the crystal's structure and ground state.", "With spin–orbit coupling a gap in r²SCAN+rVV10 is usually too narrow, so it needn't be nearer the real one than the gap without."], "caution": "Some of these results are doubtful; see the notes after them.", "values": {"host_band_gap_eV": 3.61, "stable_charges": [1, 0, -1, -2], "further_charges_may_be_stable": true, "transition_levels": [{"charges": "+1/0", "above_valence_band_eV": 0.48, "below_conduction_band_eV": 3.14}, {"charges": "0/-1", "above_valence_band_eV": 1.86, "below_conduction_band_eV": 1.76}, {"charges": "-1/-2", "above_valence_band_eV": 3.39, "below_conduction_band_eV": 0.22}]}, "structure": {"cell": {"a": 4.895, "b": 7.478, "c": 4.938}, "sites": [["Pt", "4a", 0.007, 0.1625, 0], ["O", "4a", 0.1461, 0.0721, 0.3508], ["F", "4a", 0.1541, 0.3816, 0.1218], ["F", "4a", 0.1644, 0.7339, 0.1675]], "relaxed_in": "r²SCAN+rVV10", "starting_structure": "a calculated one from the Open Quantum Materials Database"}, "ground_state": {"method": "r²SCAN+rVV10", "program": "our DFT code", "energy_above_hull_meV_per_atom": 40, "magnetic_order": "none"}, "notes_on_the_results": {"notes": ["VASP then ran DD-RSH-CAM on four of the defect's structures and on the perfect cell, with the atoms held. Those are the states that were stable in r²SCAN or might become so, and the hybrid hasn't tested any other charge. The valence-band top is the perfect cell's highest level, moved by r²SCAN's step from its k-point to the true top, and the gap of 3.6 eV is DD-RSH-CAM's by our DFT code. These values leave out spin–orbit coupling, which narrows the ground state's gap by 0.18 eV. DD-RSH-CAM's share of exact exchange falls from 100% at short range to 18% at long range, which is the inverse of the crystal's electronic permittivity, and is half way between at 0.3 Å. Where a band edge is made of d levels whose shell isn't full, DD-RSH-CAM's gap can be far too wide: by 1 to 3 eV in the monoxides from MnO to NiO (Liu et al., 2020, J. Phys.: Condens. Matter 32, 015502). In our tests it is 0.7 eV too wide in TiO₂, whose shell is empty, and in LiCoO₂, whose cobalt has no moment, it is 6.5 eV where HSE06 gives 4.2.", "As the Fermi level rises through the gap, the defect's charge goes from +1 to 0, then −1, then −2. (+1/0) lies 0.48 eV above the valence-band top and 3.14 eV below the conduction-band bottom. (0/−1) lies 1.86 eV above the valence-band top and 1.76 eV below the conduction-band bottom. (−1/−2) lies 3.39 eV above the valence-band top and 0.22 eV below the conduction-band bottom.", "Counting from the valence-band top, the study from r²SCAN+rVV10's energies, in HSE06's gap of 2.4 eV, has (0/−1) at 1.64 eV. That puts (0/−1) 0.77 eV below HSE06's conduction-band bottom.", "At a charge of +1, with three unpaired electrons and 51% of the atoms' spin on two Pt, its 3 nearest Pt (at first 1.97 to 2.04 Å away) move about 0.1 Å inwards. At a charge of 0, its 3 nearest Pt (at first 1.97 to 2.04 Å away) move about 0.15 Å inwards. At a charge of −1, with one unpaired electron and 68% of the atoms' spin on two Pt, its 3 nearest Pt (at first 1.97 to 2.04 Å away) move about 0.15 Å inwards. At a charge of −2, with two unpaired electrons and 87% of the atoms' spin on three Pt and one F, its 3 nearest Pt (at first 1.97 to 2.04 Å away) move about 0.15 Å inwards.", "At a charge of −2, DD-RSH-CAM leaves a force of 1.5 eV/Å, net of any in the perfect cell, on an atom, so that state might gain up to some tenths of an eV by relaxing.", "That near the conduction-band bottom, and at so high a charge, (−1/−2) may not lie in the gap at all, given the error of the correction for the cell's size.", "The study in r²SCAN has these doubts, which the hybrid hasn't tested. With the Fermi level at the valence-band top, F on O's site and a distant vacancy of F together cost 2.0 eV less, so there this vacancy may turn into such a pair.", "The remaining notes are on the crystal's structure and ground state.", "In our tests on compounds of Rh, Ir, Pd, Pt or Au with oxygen or a halogen, so narrow a gap in r²SCAN+rVV10 was typically 45 to 65% narrower than HSE06's, which may itself be too wide."]}, "run_times": {"this_property": ["Our DFT code, r²SCAN DFPT permittivity and Born charges with their ground state (16 atoms, 150 k-points, further k-points of its own for the field's response): 37 s on 16 vCPUs (Intel Xeon).", "Our DFT code, RPA@r²SCAN dielectric matrix at one q-point with its ground state (16 atoms, 4 k-points, 754 empty bands, 150 eV screening cutoff): 31 s on 16 vCPUs (Intel Xeon).", "Our DFT code, DD-RSH-CAM single point (16 atoms, 96 k-points): 3.7 min on 16 vCPUs (Intel Xeon).", "Our DFT code, r²SCAN single point, 2 runs (16 atoms): 10 s (75 k-points) and 19 s (216 k-points) on 4 vCPUs (AMD EPYC).", "Our DFT code, r²SCAN single point with band energies (16 atoms, 75 k-points, bands at 95 k-points): 14 s on 16 vCPUs (AMD EPYC).", "Our DFT code, r²SCAN single point with band energies (16 atoms, 75 k-points, bands at 28 k-points): 15 s on 4 vCPUs (AMD EPYC).", "Our DFT code, HSE06 single point with band energies (16 atoms, 96 k-points, bands at 1 k-point): 93 s on 16 vCPUs (AMD EPYC).", "Our DFT code, r²SCAN single point with band energies (16 atoms, 96 k-points, bands at 4 k-points): 16 s on 4 vCPUs (AMD EPYC).", "Our DFT code, r²SCAN DFPT Γ-point phonons, permittivity and Born charges with their ground state (16 atoms, 150 k-points, further k-points of its own for the field's response): 90 s on 16 vCPUs (AMD EPYC).", "pydefect, finite-size charge corrections, 18 runs: 1 to 4 s each on 4 vCPUs, summing to 42 s.", "Its runs, timed or not, include those on the perfect crystal, and the semilocal search for the defect's structures."]}}